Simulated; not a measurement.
{"formula": "LaSbS2Br2", "space_group": "P2_1/c", "property": "point defect", "of": {"defect": "Sn on Sb's site", "site": ["Sb", "4e", 0.2277, 0.6584, 0.9462]}, "method": {"name": "r²SCAN+rVV10 supercell at one k-point, searched from several starting structures in PBEsol, corrected for its size, and set against HSE06's band edges", "program": "VASP 6.6.1, with our DFT code for the band edges and the permittivity, and pydefect 0.10.1 for the correction"}, "notes": ["Charges from +1 to −1 were calculated, in a supercell of 96 atoms whose images lie 12.7 Å apart. There, at one mean-value k-point, away from Γ, VASP relaxed eleven defect structures with PBEsol, and then, with r²SCAN+rVV10, the best at each charge that the defect held. A relaxation stops, often at its first step in the second functional, once it is predicted to gain under 4 meV more in the first or 8 meV in the second, and that gain is counted. One that runs out of steps may have up to 50 meV left. The size correction (after Kumagai and Oba) uses a static permittivity of 9.7 to 13.4 by axis. Of two sites it is on the one that is lowest at a charge of −1, by 0.10 eV in PBEsol. Its other charges were started only there, and on another site its levels may differ.", "The remaining notes are on the crystal's structure and ground state.", "The gap in r²SCAN+rVV10 is typically 20 to 30% too narrow, by our tests."], "caution": "Some of these results are doubtful; see the notes after them.", "structure": {"cell": {"a": 8.796, "b": 9.226, "c": 17.235, "beta": 104.43}, "sites": [["La", "4e", 0.1125, 0.1307, 0.2354], ["La", "4e", 0.3775, 0.6239, 0.256], ["Sb", "4e", 0.2277, 0.6584, 0.9462], ["Sb", "4e", 0.2328, 0.0464, 0.9569], ["S", "4e", 0.0287, 0.6498, 0.4492], ["S", "4e", 0.1613, 0.6699, 0.8017], ["S", "4e", 0.1644, 0.0703, 0.8121], ["S", "4e", 0.4262, 0.6481, 0.4483], ["Br", "4e", 0.0532, 0.617, 0.1261], ["Br", "4e", 0.3375, 0.5668, 0.6573], ["Br", "4e", 0.3419, 0.1801, 0.6647], ["Br", "4e", 0.4223, 0.1208, 0.3685]], "relaxed_in": "r²SCAN+rVV10", "starting_structure": "a measured one from the Crystallography Open Database"}, "values": {"host_band_gap_eV": 2.99, "stable_charges": [1, -1], "further_charges_may_be_stable": true, "transition_levels": [{"charges": "+1/-1", "above_valence_band_eV": 0.96, "below_conduction_band_eV": 2.03}], "formation_energy_with_fermi_level_at_valence_band_top_eV": {"+1": -0.14, "-1": 1.78}, "formation_energy_with_fermi_level_in_mid_gap_eV": 0.29, "growth_for_these_energies": {"favours_the_defect": "most", "chemical_potentials_from_elements_at_0_K_eV": {"Sn": -0.52, "Sb": -0.07}, "in_equilibrium_with": ["solid LaBr₃ from the Materials Project", "solid Sn₂S₃ from the Materials Project", "solid SnS from the Materials Project", "solid La₂SnS₅ from the Materials Project"]}}, "ground_state": {"method": "r²SCAN+rVV10", "program": "our DFT code", "energy_above_hull_meV_per_atom": 0, "magnetic_order": "none"}, "notes_on_the_results": {"notes": ["Aligned by the mean electrostatic potential, HSE06's valence-band top lies 0.31 eV below r²SCAN+rVV10's, and its conduction-band bottom 0.23 eV above r²SCAN+rVV10's, whose gap is 2.46 eV with the supercell's settings. These values leave out spin–orbit coupling, which narrows the ground state's gap by 0.07 eV. Unless it is said below, a deep level stays put while those edges move, so its depth changes by that edge's shift.", "The level (+1/−1) takes more than one electron at once, but there the charge 0 lies 0.08 eV higher with its hole self-trapped (and its self-interaction taken out), so near that a negative U isn't shown.", "At a charge of −1, it has 3 S at 2.54 to 2.66 Å, where Sb had 3 S at 2.41 to 2.50 Å. At a charge of +1, it has 3 S at 2.62 to 2.90 Å and 2 Br at 2.93 to 3.00 Å, where Sb had 3 S at 2.41 to 2.50 Å, and lies 1.0 Å off the site, and one S atom has moved 0.9 Å towards the defect's site, and two S have formed a bond of 2.10 Å.", "The following capture's numbers are only for information, and aren't settled, since one of its two states is never stable. At a charge of 0 the defect can capture an electron from the conduction-band bottom, which frees 2.11 eV. The atoms then move, by 4.6 amu^½ Å in mass-weighted distance, and give 0.62 eV to phonons, so the emission peaks at 1.49 eV. Of that relaxation, 0.14 eV is the correction for the cell's size, mostly for the ions' polarisation beyond it. The motion and its forces are only those within the cell. By the forces that set off that motion, the phonons' mean energy is 28 meV, and so the Huang–Rhys factor is 22. That makes the band 0.31 eV wide at half its height in the cold, and 0.44 eV at 300 K. The two states' parabolas cross 0.89 eV up, which is the classical barrier to capture without light. Any error in HSE06's gap passes into these energies. This capture is at the level (0/−1), 0.88 eV above the valence-band top and 2.11 eV below the conduction-band bottom. That isn't among the levels above, since the state at a charge of 0 misses being stable by 0.08 eV where it comes nearest. In that state the hole traps itself. 46% of its orbital is on one Sn, with 37% in all on three S nearby. The Sn's 3 bonds to S, of 2.54 to 2.66 Å, shorten by 0.15 Å. The Sn moves 0.29 Å relative to those neighbours.", "Not every starting structure settled in the search for a distortion that traps a hole at a charge of −1, so a lower state at a charge of 0 may have been missed.", "With the Fermi level at the valence-band top, the formation energy is 0.90 eV at a charge of 0. By these runs that charge is never stable.", "Br₂ is taken as no richer than at 1000 K and 1 bar, and all else is at 0 K. With the Fermi level less than 0.14 eV above the valence-band top, or less than 1.21 eV below the conduction-band bottom, its energy is below zero, so it would form until it had pushed the Fermi level back.", "Only the nearest neighbours are listed, so longer bonds may be left out. HSE06 often makes so wide a gap too narrow, by a few tenths of an eV or, in the widest, by over 2 eV, so levels may lie further from one edge or both than is given, and one just inside the true gap may be missed. The edges' error also passes into the formation energies of charged states, and of those with a shallow or localised carrier."], "on_the_method": {"known_error": "Twenty donors' levels were 0.15 eV from measured ones on average, but the seven deeper than 0.1 eV were 0.4 off and the worst 1.4; formation energies were 0.5 eV off for Schottky and Frenkel pairs, nearly all in halides, and a like calculation of neutral oxygen vacancies was 0.8 eV off."}}, "run_times": {"this_property": ["Our DFT code, r²SCAN single point, 2 runs (48 atoms): 24 s (36 k-points) and 37 s (12 k-points) on 16 vCPUs.", "Our DFT code, r²SCAN single point with band energies, 2 runs (48 atoms, 12 k-points): 36 s (bands at 38 k-points) and 37 s (bands at 37 k-points) on 16 vCPUs (AMD EPYC).", "Our DFT code, HSE06 single point with band energies (48 atoms, 4 k-points, bands at 3 k-points): 15 min on 32 vCPUs (Intel Xeon).", "Our DFT code, r²SCAN single point with band energies (48 atoms, 16 k-points, bands at 4 k-points): 39 s on 16 vCPUs (Intel Xeon).", "Our DFT code, r²SCAN DFPT Γ-point phonons, permittivity and Born charges with their ground state (48 atoms, 12 k-points, further k-points of its own for the field's response): 15 min on 16 vCPUs (Intel Xeon).", "pydefect, finite-size charge corrections, 18 runs: 2 to 5 s each on 4 vCPUs (AMD EPYC), summing to 50 s.", "Its runs, timed or not, include those on the perfect crystal, and any on an element, but not those behind its hull of competing phases."]}}